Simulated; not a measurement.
{"formula": "NiCl2", "space_group": "R-3m", "property": "the electronic permittivity and Born charges in a chosen functional, on the same structure", "method": {"name": "the electrons' response, starting from the crystal as relaxed in r²SCAN+U+rVV10 (U = 2.4 eV on Ni)", "program": "our DFT code", "settings": {"functional": "hse06"}, "run_in": "HSE06", "by_quantity": ["birefringence: HSE06, on the structure from r²SCAN+U+rVV10, of the electrons alone, at long wavelengths; in size", "electronic permittivity: HSE06, on the structure from r²SCAN+U+rVV10", "refractive index: HSE06, on the structure from r²SCAN+U+rVV10, of the electrons alone, at long wavelengths"], "in_general": "Perturbation theory in the chosen functional, with no U, gives the electrons' response to a uniform field, with local fields and exchange and correlation. The structure and magnetic order stay the ground state's, so a difference between functionals is the electrons' alone. Against about 20 crystals' measurements, the mean permittivity in PBEsol was typically 10% high, in r²SCAN 4% high and in HSE06 2% off, more at narrow gaps. Our DFT code, or in a repeat VASP, gives the permittivity and the Born charges, and our own scripts impose the crystal's symmetry and the charges' sum rule, and take square roots for the indices."}, "caution": "Some of these results are doubtful; see the notes after them.", "structure": {"cell": {"a": 3.467, "c": 17.231}, "sites": [["Ni", "3a", 0, 0, 0], ["Cl", "6c", 0, 0, 0.2562]], "relaxed_in": "r²SCAN+U+rVV10 (U = 2.4 eV on Ni)", "starting_structure": "a measured one from the Crystallography Open Database"}, "values": {"electronic_permittivity_in_HSE06": 3.58, "refractive_index_in_HSE06": 1.893, "birefringence_in_HSE06": 0.225}, "notes_on_the_results": {"notes": ["Our DFT code calculated the response to a field by perturbation theory in HSE06, on the structure from r²SCAN+U+rVV10, in its magnetic order. The field's k-mesh was a little too coarse. So the response is corrected by half of the change that PBEsol+U shows from that mesh to a converged one, since HSE06's electronic permittivity changed by about that share in our tests. Uncorrected, its mean is 3.56.", "Electronic permittivity ε∞, with the ions held: 3.86 in the plane of a and b and 3.03 along c, with a mean of 3.58. Well below the gap and above the vibrations, the mean gives a refractive index of 1.893, and the birefringence is 0.225, with the lower index for a field along c.", "Born charges in e, as means over directions: Ni +1.86 (principal values +1.13, +2.23 and +2.23), Cl −0.93 (principal values −1.11, −1.11 and −0.57)."], "on_the_method": {"caveats": ["Our DFT code calculated the response to a field by perturbation theory in HSE06, on the structure from r²SCAN+U+rVV10, in its magnetic order. The field's k-mesh was a little too coarse. So the response is corrected by half of the change that PBEsol+U shows from that mesh to a converged one, since HSE06's electronic permittivity changed by about that share in our tests."]}}, "run_times": {"this_calculation": ["Our DFT code, HSE06 single point (6 atoms, 25 k-points, spin-polarised): 10 s on 16 vCPUs (AMD EPYC).", "Our DFT code, HSE06 DFPT permittivity and Born charges with their ground state (6 atoms, 25 k-points, spin-polarised): 4.5 min on 16 vCPUs (AMD EPYC).", "Our DFT code, PBEsol+U single point, 2 runs (6 atoms, spin-polarised): 6 s (100 k-points) and 9 s (432 k-points) on 4 vCPUs (AMD EPYC).", "Our DFT code, PBEsol+U single point with band energies, 3 runs (6 atoms, 432 k-points, spin-polarised): from 9 s (bands at 26 k-points) to 11 s (bands at 61 k-points) on 4 vCPUs (AMD EPYC), summing to 30 s.", "Our DFT code, PBEsol+U DFPT permittivity and Born charges with their ground state, 2 runs (6 atoms, spin-polarised): 19 s (25 k-points) and 91 s (128 k-points, 128-point k-mesh for the field's response in a reduced basis) on 4 vCPUs (AMD EPYC).", "Together these used 85 vCPU-minutes."]}}